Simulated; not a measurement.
{"formula": "Cu2SiS3", "space_group": "Cc", "property": "point defect", "of": {"defect": "S on Si's site"}, "method": {"name": "HSE06 supercell at one k-point, with the atoms held where r²SCAN left them after a search in PBEsol, and corrected for its size", "program": "VASP 6.6.1, with our DFT code for the band gap and the permittivities, and pydefect 0.10.1 for the correction", "known_error": "This sort of defect wasn't checked systematically, but donors' levels deeper than 0.1 eV were 0.3 eV from measured ones on average, and anion vacancies' 0.5 eV."}, "notes": ["Charges from +2 to −2 were calculated, in a supercell of 48 atoms whose images lie 9.6 Å apart. There, at one mean-value k-point, away from Γ, VASP relaxed 17 defect structures with PBEsol, and then, with r²SCAN, the best at each charge that the defect held. A relaxation stops, often at its first step in the second functional, once it is predicted to gain under 4 meV more in the first or 8 meV in the second, and that gain is counted. One that runs out of steps may have up to 50 meV left. The size correction (after Kumagai and Oba) uses a static permittivity of 9.0 to 10.7 by axis.", "Only the nearest neighbours are listed, so longer bonds may be left out.", "The remaining notes are on the crystal's structure and ground state.", "r²SCAN puts Cu's and Ag's filled d levels too high, so such a compound's gap is typically 0.6 to 1.1 eV too narrow, and can close."], "caution": "Some of these results are doubtful; see the notes after them.", "structure": {"cell": {"a": 6.308, "b": 11.103, "c": 6.288, "beta": 108.32}, "sites": [["Cu", "4a", 0, 0.0875, 0], ["Cu", "4a", 0, 0.2549, 0.4969], ["Si", "4a", 0.0215, 0.4152, 0.0197], ["S", "4a", 0.3716, 0.4158, 0.1168], ["S", "4a", 0.3821, 0.2387, 0.6171], ["S", "4a", 0.387, 0.0758, 0.1442]], "relaxed_in": "r²SCAN", "starting_structure": "a calculated one from the Materials Project"}, "values": {"host_band_gap_eV": 2.46, "stable_charges": [0, -1, -2], "further_charges_may_be_stable": true, "transition_levels": [{"charges": "0/-1", "above_valence_band_eV": 0.66, "below_conduction_band_eV": 1.8}, {"charges": "-1/-2", "above_valence_band_eV": 1.26, "below_conduction_band_eV": 1.19}]}, "ground_state": {"method": "r²SCAN", "program": "our DFT code", "energy_above_hull_meV_per_atom": 6, "magnetic_order": "none"}, "notes_on_the_results": {"notes": ["VASP then ran HSE06 on three of the defect's structures and on the perfect cell, with the atoms held. Those are the states that were stable in r²SCAN or might become so, and the hybrid hasn't tested any other charge. The valence-band top is the perfect cell's highest level, moved by r²SCAN's step from its k-point to the true top, and the gap of 2.5 eV is HSE06's by our DFT code.", "As the Fermi level rises through the gap, the defect's charge goes from 0 to −1, then −2. (0/−1) lies 0.66 eV above the valence-band top and 1.80 eV below the conduction-band bottom. (−1/−2) lies 1.26 eV above the valence-band top and 1.19 eV below the conduction-band bottom. No positive state was found to be stable in the gap.", "Counting from the valence-band top, the study from r²SCAN's energies, in the same gap, has (0/−1) at 1.06 eV; (−1/−2) at 1.60 eV.", "At a charge of 0, it has 2 S at 2.05 Å, where Si had 4 S at 2.10 to 2.25 Å (of which 2 S are now 2.77 to 2.91 Å away), and lies 0.4 Å off the site. At a charge of −1, with one unpaired electron, it has 2 S at 2.08 Å, where Si had 4 S at 2.10 to 2.25 Å (of which 2 S are now 2.85 to 3.00 Å away), and lies 0.7 Å off the site. At a charge of −2, it has 2 S at 2.09 to 2.12 Å, where Si had 4 S at 2.10 to 2.25 Å (of which 2 S are now 2.83 to 3.12 Å away), and lies 0.8 Å off the site.", "The study in r²SCAN has this doubt. By a count of its electrons it could be a donor, but no run at a positive charge gave a state that is counted. r²SCAN's valence band lies above HSE06's, and may cover a donor level. So any level near that band may be wrong, and a positive charge may be stable.", "HSE06 often makes so wide a gap too narrow, by a few tenths of an eV or, in the widest, by over 2 eV, so levels may lie further from one edge or both than is given, and one just inside the true gap may be missed."]}, "run_times": {"this_property": ["Our DFT code, r²SCAN single point (12 atoms, 45 k-points): 6 s on 4 vCPUs (AMD EPYC 9R45).", "Our DFT code, HSE06 single point with band energies (12 atoms, 45 k-points, bands at 4 k-points): 86 s on 16 vCPUs (AMD EPYC).", "Our DFT code, r²SCAN single point with band energies (12 atoms, 108 k-points, bands at 4 k-points): 20 s on 4 vCPUs (AMD EPYC).", "Our DFT code, r²SCAN DFPT Γ-point phonons, permittivity and Born charges with their ground state (12 atoms, 80 k-points, further k-points of its own for the field's response): 86 s on 16 vCPUs (AMD EPYC).", "pydefect, finite-size charge corrections, 24 runs: 2 to 4 s each on 4 vCPUs (AMD EPYC), summing to 72 s.", "Its runs, timed or not, include those on the perfect crystal, and the semilocal search for the defect's structures."]}}